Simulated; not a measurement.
{"formula": "SrPtH3", "space_group": "C2/c", "property": "effective masses", "method": {"name": "r²SCAN without spin–orbit coupling or phonons, as the bare bands' conductivity masses, averaged over each edge's carriers at 300 K", "program": "The DFT code and BoltzTraP2 26.3.1", "known_error": "In our tests against HSE06 with spin–orbit coupling, r²SCAN's mean masses were 8% off for the electrons of 12 semiconductors and 13% off for the holes of nine, which were mostly too light."}, "notes": ["A carrier's mass is the harmonic mean over directions.", "The distance to the next band is the least at one k-point, among the states within 0.1 eV of the edge.", "Spin–orbit coupling on its heavy atoms can change the masses markedly.", "Coordinates of k are in the reciprocal axes of the conventional cell.", "The remaining notes are on the crystal's structure and ground state.", "The gap in r²SCAN is typically 20 to 30% too narrow, by our tests."], "caution": "Some of these results are doubtful; see the notes after them.", "values": {"electron_mass_mₑ": 0.43, "electron_masses_by_direction_mₑ": {"along b": 0.33, "at 7° from the normal to the ab plane": 0.4, "at 7° from a": 0.74}, "electron_density_of_states_mass_mₑ": 0.43, "effective_density_of_conduction_states_at_300_K_per_cm3": 7e+18, "conduction_bottom_at": "zone-boundary point k = (0, 1, 0)", "distance_to_the_next_conduction_band_eV": 0.3, "hole_mass_mₑ": 1.2, "hole_masses_by_direction_mₑ": {"at 7° from a": 0.53, "at 7° from the normal to the ab plane": 2.1, "along b": 5.9}, "hole_density_of_states_mass_mₑ": 3.7, "effective_density_of_valence_states_at_300_K_per_cm3": 1.8e+20, "valence_top_at": "near k = (0.46, 0.17, 0.19)", "distance_to_the_next_valence_band_eV": 0.01}, "structure": {"cell": {"a": 7.914, "b": 10.247, "c": 6.866, "beta": 110.41}, "sites": [["Sr", "4e", 0, 0.0889, 0.25], ["Sr", "4e", 0, 0.6578, 0.25], ["Pt", "8f", 0.1814, 0.3692, 0.3035], ["H", "8f", 0.0948, 0.1217, 0.634], ["H", "8f", 0.1718, 0.2584, 0.123], ["H", "8f", 0.1802, 0.4734, 0.4841]], "relaxed_in": "r²SCAN", "starting_structure": "a calculated one from the Open Quantum Materials Database"}, "ground_state": {"method": "r²SCAN", "program": "dft", "energy_above_hull_meV_per_atom": 12, "magnetic_order": "none"}, "notes_on_the_results": {"notes": ["HSE06 puts the valence top near k = (0.47, 0, −0.19), so the holes' masses may differ from these."]}, "run_times": {"this_property": ["r²SCAN single point with band energies, 6 runs (20 atoms, 45 k-points): from 11 s (bands at 63 k-points) to 46 s (bands at 320 k-points) on 16 vCPUs (Intel Xeon), summing to 2.6 min.", "r²SCAN single point with band energies (20 atoms, 45 k-points, bands at 1 k-point): 12 s on 4 vCPUs (Intel Xeon).", "BoltzTraP2, band interpolation and Boltzmann transport (20 atoms, 6 bands, 680 irreducible k-points): 30 s on 4 vCPUs (AMD EPYC).", "Together these used 44 vCPU-minutes."]}}